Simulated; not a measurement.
{"title": "Electromigration barriers: the Sc adatom on ScSi(010)", "crystal": {"formula": "ScSi", "structure": "CrB type", "space group": "Cmcm (63)", "r²SCAN conventional cell's edges in Å, and its angles": [3.992, 9.892, 3.663, 90.0, 90.0, 90.0]}, "face": "An ideal cut, bare and relaxed, with no search for a reconstruction or segregation. It has Sc and Si outermost. Of this plane's 4 ideal cuts it's the lowest in r²SCAN, at the exact composition. Of the 5 densest lattice planes that were compared, this has the lowest r²SCAN surface energy, as the mean of a cut's two sides. Those cuts are all between whole layers. A face with only part of its top layer wasn't among them, and can be lower.", "method": "Plane-wave PAW DFT, in a periodic slab of 64 atoms, 7.5 Å thick, with its lowest layers held, about 15 Å of vacuum and a dipole correction, at the perfect crystal's lattice at 0 K, with no spin–orbit coupling or zero-point energy. The learned potential PET-MAD proposed the starting structures, and gives none of the values. Structures and vibrations are r²SCAN's, without spin, with 0.25 eV of Gaussian smearing and k-points about 0.21 Å⁻¹ apart. Energies are single points on an interpolated mesh that is twice as fine, extrapolated from 0.15 eV of smearing to none, each with a search for lower electronic and magnetic states at 0.29 Å⁻¹. PBEsol and RPBE take those structures, scaled to their own volumes of the crystal. The smooth cutoff's middle is 360 eV in r²SCAN and 360 eV in the others.", "lab_check": "This method missed its lab check. The main method differed from 11 measured barriers of a metal's own adatom, on faces of Al, Cu, Ir, Rh and W, by 22% on average (9 too high), and gave no value for 1 more. Our limit for passing is 20%. Vacancies, formation energies and compounds' faces are unchecked.", "our_tests": "In r²SCAN, on pure metals, larger slabs moved 47 defects' easiest barriers on average by 5% of their mean size (0.29 eV at most, and 8 by over 10%), their formation energies by 10% (0.22 eV, and 22), and 39 activation energies by 4% (0.28 eV, and 7). Denser k-points moved barriers and activation energies by under 1% on average, and δD's prefactor by up to twofold. Compounds' faces weren't tested so. A search can miss a lower form or route. ", "about": "As this defect travels it carries 1 Sc atom with it. A migration barrier is the highest saddle of the lowest route found on which the defect advances without end, over the lowest form that has the same atoms, which needn't lie on that route. How much it carries depends on its number too, so the activation energy adds its formation energy, with atoms taken from or given to the bulk. That is an effective energy at 300 °C, with the chemical potentials that the bulk's single defects set at the exact composition. δD is its number per area in equilibrium, with its vibrations' entropy, times its diffusion coefficient and an atom's volume, on a terrace with no steps or thermal expansion. Neither δD nor the activation energy is given where it forms for under 0.15 eV in this slab, since a face with so cheap a defect wouldn't stay as it was cut. Rates are from classical harmonic transition-state theory, with the forms in equilibrium with each other, and are poor for barriers under about 0.15 eV. All methods use r²SCAN's vibrations of all the free atoms, in which any mode under 0.7 THz counts as that, but for a saddle's unstable one. Diffusion is that of a walk on the listed hops. A hop with no prefactor of its own takes that of r²SCAN's limiting one, and a form with no vibrations of its own takes the entropy of r²SCAN's lowest. The walk's count of parallel paths can be threefold off. The temperatures stand for a working chip, an accelerated test and the hottest step in making its wiring, at zero pressure. The current's force isn't calculated here. Lengths are in Å, volumes in Å³, charges in e and moments in μB. Bader charges are rough, and are left out where the program found their basins unstable.", "search": {"about": "The potential tried the extra atom's hops, alone and in exchange with a neighbour. The defect could have at most two further misplaced atoms or empty sites, within about 5 Å, and no deeper than 1.6 Å. It sought no saddle over 7 eV. r²SCAN screened the likely hops by single points, and refined the lowest routes by climbing-image elastic bands.", "on the potential": {"forms": 5, "elastic bands": 56}, "in r²SCAN": {"single points": 9, "relaxations": 3, "elastic bands": 2}}, "supercell": [[7.3267, -7.9832, 0.0], [7.3267, 7.9832, 0.0], [0.0, 0.0, 23.0]], "top layers of the clean face, in r²SCAN": {"Si": {"mean Bader charge": -1.4}, "Sc": {"mean Bader charge": 1.45}}, "forms, with energies over each method's lowest": [{"form": 1, "energy, eV": {"r²SCAN": 0.0, "PBEsol": 0.0, "RPBE": 0.0}, "in r²SCAN": {"parts": [{"part": "Sc adatom", "height over the top": 2.08, "straight beneath": "Si, 2.6 down", "neighbours": {"Si": "1 at 2.57", "Sc": "4 at 3.33"}, "Bader charge": 0.16, "moment": 0.94}], "structure": {"elements, in order": "Si8Sc8Si24Sc25", "positions": [[0.9158, 0.0, 7.0763], [4.5792, -3.9916, 7.0763], [4.5792, 0.0, 7.0763], [4.5792, 3.9916, 7.0763], [8.2426, -3.9916, 7.0763], [8.2426, 0.0, 7.0763], [8.2426, 3.9916, 7.0763], [11.9059, 0.0, 7.0763], [2.7475, 1.9958, 6.5], [6.4109, -1.9958, 6.5], [6.4109, 1.9958, 6.5], [6.4109, 5.9874, 6.5], [10.0742, -1.9958, 6.5], [10.0742, 1.9958, 6.5], [2.7475, -1.9958, 6.5], [6.4109, -5.9874, 6.5], [2.7475, -0.0004, 8.652], [8.2414, -5.9875, 11.9689], [2.7474, 1.9957, 13.5536], [6.4096, -3.9907, 8.6576], [4.5818, -1.9957, 12.0078], [6.4107, -1.9958, 13.6467], [6.4121, -0.0009, 8.6576], [4.5801, 1.9957, 11.9689], [6.4097, 1.9957, 13.6293], [6.4121, 3.9925, 8.6576], [11.9085, -1.996, 12.0079], [6.4108, 5.9874, 13.6467], [10.0742, -3.9911, 8.6519], [8.2398, -1.996, 12.0079], [10.0741, -1.9823, 13.6271], [10.0742, -0.0026, 8.6535], [8.2344, 1.9957, 11.9861], [10.0741, 1.9957, 13.6269], [10.0742, 3.9942, 8.6535], [8.2398, 5.9875, 12.0078], [2.7474, -2.0094, 13.6271], [13.7362, -0.0009, 8.6576], [11.9139, 1.9957, 11.9861], [6.4118, -5.9875, 13.6293], [8.2393, -5.9874, 9.202], [2.7474, -0.0075, 11.4162], [0.9704, 0.0267, 14.1084], [4.5791, -1.9952, 9.2133], [6.4106, -3.9865, 11.4317], [4.5832, -4.0025, 14.053], [4.5824, 1.9958, 9.202], [6.411, -0.0052, 11.4317], [4.5244, 0.0267, 14.1084], [11.9058, -1.9964, 9.2134], [6.411, 3.9967, 11.4317], [4.5245, 3.9648, 14.1084], [8.2426, -1.9964, 9.2134], [10.0742, -3.9841, 11.4161], [8.2971, -4.0184, 14.1084], [8.2489, 1.9958, 9.204], [10.0742, 0.0022, 11.4175], [8.2383, 0.0107, 14.0531], [8.2426, 5.988, 9.2133], [10.0742, 3.9893, 11.4175], [8.2383, 3.9807, 14.0529], [11.8995, 1.9958, 9.2041], [13.7373, -0.0052, 11.4317], [11.9099, 0.0106, 14.0531], [2.7472, 1.9957, 16.1197]]}}}, {"form": 2, "energy, eV": {"r²SCAN": 0.59, "PBEsol": 0.58, "RPBE": 0.56}, "in r²SCAN": {"parts": [{"part": "Sc adatom", "height over the top": 1.91, "straight beneath": "Sc, 4.5 down", "neighbours": {"Sc": "2 at 2.79", "Si": "2 at 2.86"}, "moment": 0.74}]}}], "hops, with energies likewise": [{"hop": 1, "from form": 1, "to form": 1, "moves": ["Sc goes 3.66 Å"], "saddle, eV": {"r²SCAN": 0.26, "PBEsol": 0.28, "RPBE": 0.28}, "r²SCAN Vineyard prefactor from form 1, THz": 4.0}, {"hop": 2, "from form": 2, "to form": 1, "moves": ["Sc goes 2.01 Å"], "saddle, eV": {"r²SCAN": 0.56, "PBEsol": 0.59, "RPBE": 0.55}, "r²SCAN Vineyard prefactor from form 1, THz": 4.3}], "directions": {"along [001]": {"the hops in one period of r²SCAN's route, each in some orientation and sense": [1], "limiting hop": {"r²SCAN": 1, "PBEsol": 1, "RPBE": 1}, "migration barrier, eV": {"r²SCAN": 0.26, "PBEsol": 0.28, "RPBE": 0.28, "spread": "0.02 eV, or 8% of their mean size"}, "activation energy, with its formation, eV": {"r²SCAN": 3.0, "PBEsol": 3.15, "RPBE": 2.89, "spread": "0.26 eV, or 9% of their mean size"}, "rates": {"r²SCAN unstable mode, i THz": 0.4, "r²SCAN Vineyard prefactor from form 1, in the fixed cell, THz": 4.0, "log10 of the passages over one such saddle each way, per second, over the number of defects in the lowest form": {"100 °C": {"r²SCAN": 9.1, "PBEsol": 8.8, "RPBE": 8.8, "spread": 0.3}, "300 °C": {"r²SCAN": 10.3, "PBEsol": 10.1, "RPBE": 10.1, "spread": 0.2}, "400 °C": {"r²SCAN": 10.6, "PBEsol": 10.5, "RPBE": 10.5, "spread": 0.1}}}, "log10 of the defect's own diffusion coefficient at 300 °C, in cm²/s": {"r²SCAN": -4.6, "PBEsol": -4.7, "RPBE": -4.7}, "log10 of δD, in cm³/s": {"100 °C": {"r²SCAN": -49.7, "PBEsol": -51.5, "RPBE": -48.1, "spread": 3.4}, "300 °C": {"r²SCAN": -35.5, "PBEsol": -36.7, "RPBE": -34.5, "spread": 2.2}, "400 °C": {"r²SCAN": -31.6, "PBEsol": -32.6, "RPBE": -30.7, "spread": 1.9}}, "limiting saddle, in r²SCAN": {"moving atoms": [{"element": "Sc", "off the straight line": 0.07, "neighbours": {"Si": "2 at 2.90", "Sc": "2 at 2.91"}, "Bader charge": 0.29, "moment": 0.89}], "structure": {"elements, in order": "Si8Sc8Si24Sc25", "positions": [[0.9158, 0.0, 7.0763], [4.5792, -3.9916, 7.0763], [4.5792, 0.0, 7.0763], [4.5792, 3.9916, 7.0763], [8.2426, -3.9916, 7.0763], [8.2426, 0.0, 7.0763], [8.2426, 3.9916, 7.0763], [11.9059, 0.0, 7.0763], [2.7475, 1.9958, 6.5], [6.4109, -1.9958, 6.5], [6.4109, 1.9958, 6.5], [6.4109, 5.9874, 6.5], [10.0742, -1.9958, 6.5], [10.0742, 1.9958, 6.5], [2.7475, -1.9958, 6.5], [6.4109, -5.9874, 6.5], [2.7468, -0.0032, 8.6561], [8.2426, -5.9874, 11.9767], [2.6733, 1.9959, 13.7434], [6.4115, -3.9884, 8.6561], [4.5792, -1.9958, 11.9749], [6.3906, -1.9485, 13.5989], [6.4097, 0.0023, 8.6535], [4.538, 1.9958, 12.0353], [6.3929, 1.9959, 13.6447], [6.4097, 3.9893, 8.6535], [11.9059, -1.9958, 11.9749], [6.3907, 5.9402, 13.5989], [10.0736, -3.9884, 8.6561], [8.2425, -1.9529, 11.9713], [10.0945, -1.9486, 13.599], [10.0754, 0.0023, 8.6535], [8.2426, 1.9959, 11.9972], [10.0923, 1.9959, 13.6447], [10.0754, 3.9893, 8.6535], [8.2426, 5.9446, 11.9713], [2.7678, -2.043, 13.599], [13.7382, -0.0032, 8.6561], [11.9472, 1.9959, 12.0352], [6.485, -5.9874, 13.7425], [8.2426, -5.9874, 9.2034], [2.7345, -0.0061, 11.4313], [0.9157, -0.0929, 14.0335], [4.5792, -1.9958, 9.2067], [6.4239, -3.9854, 11.4311], [4.637, -3.9963, 14.0782], [4.5752, 1.9958, 9.2201], [6.3882, 0.0259, 11.4195], [4.5216, 0.0048, 14.0781], [11.9059, -1.9958, 9.2067], [6.3882, 3.9657, 11.4194], [4.5216, 3.9869, 14.0781], [8.2426, -1.9903, 9.2021], [10.0612, -3.9855, 11.4313], [8.2424, -3.8987, 14.0335], [8.2426, 1.9958, 9.2056], [10.097, 0.0259, 11.4195], [8.2426, 0.0163, 14.0454], [8.2426, 5.9819, 9.2021], [10.097, 3.9658, 11.4195], [8.2426, 3.9754, 14.0454], [11.91, 1.9958, 9.2201], [13.7507, -0.0061, 11.4311], [11.9637, 0.0047, 14.0782], [0.9129, 1.9958, 16.0539]]}}}, "across [001]": {"the hops in one period of r²SCAN's route, each in some orientation and sense": [2, 2], "limiting hop": {"r²SCAN": 2, "PBEsol": 2, "RPBE": 2}, "migration barrier, eV": {"r²SCAN": 0.56, "PBEsol": 0.59, "RPBE": 0.55, "spread": "0.04 eV, or 7% of their mean size"}, "activation energy, with its formation, eV": {"r²SCAN": 3.3, "PBEsol": 3.45, "RPBE": 3.16, "spread": "0.30 eV, or 9% of their mean size"}, "rates": {"r²SCAN unstable mode, i THz": 2.3, "r²SCAN Vineyard prefactor from form 1, in the fixed cell, THz": 4.3, "log10 of the passages over one such saddle each way, per second, over the number of defects in the lowest form": {"100 °C": {"r²SCAN": 5.1, "PBEsol": 4.7, "RPBE": 5.2, "spread": 0.5}, "300 °C": {"r²SCAN": 7.7, "PBEsol": 7.4, "RPBE": 7.8, "spread": 0.4}, "400 °C": {"r²SCAN": 8.5, "PBEsol": 8.2, "RPBE": 8.5, "spread": 0.3}}}, "log10 of the defect's own diffusion coefficient at 300 °C, in cm²/s": {"r²SCAN": -7.4, "PBEsol": -7.6, "RPBE": -7.3}, "log10 of δD, in cm³/s": {"100 °C": {"r²SCAN": -53.9, "PBEsol": -55.9, "RPBE": -51.9, "spread": 4.0}, "300 °C": {"r²SCAN": -38.3, "PBEsol": -39.6, "RPBE": -37.0, "spread": 2.6}, "400 °C": {"r²SCAN": -34.0, "PBEsol": -35.1, "RPBE": -32.9, "spread": 2.2}}, "limiting saddle, in r²SCAN": {"moving atoms": [{"element": "Sc", "off the straight line": 0.04, "neighbours": {"Si": "1 at 2.73, 1 at 3.23", "Sc": "2 at 2.85"}, "Bader charge": 0.31, "moment": 0.72}], "structure": {"elements, in order": "Si8Sc8Si24Sc25", "positions": [[0.9158, 0.0, 7.0763], [4.5792, -3.9916, 7.0763], [4.5792, 0.0, 7.0763], [4.5792, 3.9916, 7.0763], [8.2426, -3.9916, 7.0763], [8.2426, 0.0, 7.0763], [8.2426, 3.9916, 7.0763], [11.9059, 0.0, 7.0763], [2.7475, 1.9958, 6.5], [6.4109, -1.9958, 6.5], [6.4109, 1.9958, 6.5], [6.4109, 5.9874, 6.5], [10.0742, -1.9958, 6.5], [10.0742, 1.9958, 6.5], [2.7475, -1.9958, 6.5], [6.4109, -5.9874, 6.5], [2.7475, 0.0025, 8.6635], [8.2321, -5.997, 11.9949], [2.7477, 1.954, 13.737], [6.4092, -3.9907, 8.6524], [4.5663, -1.9794, 12.0287], [6.4644, -2.0234, 13.6071], [6.4135, -0.0013, 8.6503], [4.5899, 1.9862, 11.9949], [6.4755, 2.0246, 13.5954], [6.4125, 3.9926, 8.6524], [11.8874, -2.0228, 11.9821], [6.3577, 5.9599, 13.6071], [10.0742, -3.9984, 8.659], [8.2613, -2.0228, 11.982], [10.0743, -2.0296, 13.6418], [10.0742, -0.0022, 8.6554], [8.2629, 2.0128, 11.9688], [10.0743, 2.0194, 13.6242], [10.0742, 3.9976, 8.656], [8.2556, 6.0038, 12.0287], [2.7476, -1.9087, 13.8507], [13.7349, -0.0013, 8.6503], [11.8858, 2.0128, 11.9688], [6.3465, -5.9586, 13.5954], [8.2387, -5.9902, 9.2126], [2.7476, 0.0067, 11.4524], [0.7557, 0.015, 14.0401], [4.5758, -1.9901, 9.2216], [6.401, -3.9846, 11.4121], [4.5637, -3.9555, 14.0615], [4.5831, 1.993, 9.2126], [6.4469, -0.0087, 11.4043], [4.7395, 0.015, 14.0401], [11.8978, -2.0016, 9.2029], [6.421, 3.9986, 11.4121], [4.5756, 3.9448, 14.0724], [8.2507, -2.0016, 9.2029], [10.0743, -4.0303, 11.4359], [8.2464, -4.0384, 14.0724], [8.2519, 1.9992, 9.1988], [10.0743, -0.0068, 11.4217], [8.2682, -0.0011, 14.0315], [8.2459, 5.9931, 9.2216], [10.0743, 4.0218, 11.426], [8.2582, 4.0278, 14.0615], [11.8966, 1.9991, 9.1988], [13.7018, -0.0087, 11.4043], [11.8805, -0.0011, 14.0315], [2.7476, 0.4683, 16.033]]}}}}, "for reference, copper's adatom on (111), calculated alike": {"migration barrier, eV": {"r²SCAN": 0.05, "PBEsol": 0.05, "RPBE": 0.05}, "activation energy, with its formation, eV": {"r²SCAN": 0.94, "PBEsol": 0.99, "RPBE": 0.75}}, "doubts": ["Some of these results are doubtful; see the notes after them."], "notes_on_the_results": {"doubts": ["The search found other magnetic states, lower by up to 0.38 eV in r²SCAN, 0.11 eV in PBEsol and 0.18 eV in RPBE. Their energies are used, but their structures weren't relaxed again. r²SCAN tends to overstate metals' magnetism."]}, "run_times": ["r²SCAN relaxation of the crystal, and its stresses in each functional, in the DFT code (4 atoms): 109 s on 16 vCPUs (AMD EPYC).", "r²SCAN relaxation of the clean face in the DFT code (8 atoms): 9 s on 16 vCPUs (Intel Xeon).", "r²SCAN relaxation (64 atoms): 21 s on one H100.", "r²SCAN single point, with a search for lower electronic states, in the DFT code (64 atoms): 178 s on 16 vCPUs (AMD EPYC).", "PBEsol single point, with a search for lower electronic states, in the DFT code, 2 runs (64 to 65 atoms): 200 to 256 s each on 16 vCPUs (Intel Xeon, Intel Xeon Platinum 8488C).", "RPBE single point, with a search for lower electronic states, in the DFT code, 2 runs (64 to 65 atoms): 139 to 415 s each on 16 vCPUs (AMD EPYC, Intel Xeon).", "r²SCAN vibrations in the DFT code (64 atoms): 255 s on 16 vCPUs (AMD EPYC).", "search for forms and paths on a learned potential, 2 runs (65 atoms): 276 to 598 s each on 16 vCPUs (AMD EPYC).", "r²SCAN single points on proposed structures in the DFT code, 2 runs (65 atoms): 98 to 226 s each on 16 vCPUs (Intel Xeon 6975P-C).", "r²SCAN relaxation, 3 runs (65 atoms): 66 to 146 s each on 16 vCPUs (Intel Xeon).", "r²SCAN climbing-image elastic band in the DFT code, 2 runs (65 atoms): 24 s each on one H100.", "r²SCAN single point, with a search for lower electronic states, in the DFT code, 4 runs (65 atoms): 30 to 46 s each on one H100.", "PBEsol single point, with a search for lower electronic states, in the DFT code, 3 runs (65 atoms): 16 to 19 s each on one H100.", "RPBE single point, with a search for lower electronic states, in the DFT code, 3 runs (65 atoms): 17 to 19 s each on one H100.", "r²SCAN vibrations, for some of the atoms, in the DFT code, 3 runs (65 atoms): 44 to 49 s each on one H100.", "r²SCAN vibrations, for some of the atoms, in the DFT code, 3 runs (65 atoms): 1,490 to 5,507 s each on 16 vCPUs (Intel Xeon).", "r²SCAN single points on proposed structures in the DFT code (65 atoms): 28 s on one H100."]}